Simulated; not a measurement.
{"formula": "MnPdTeO6", "space_group": "P-31c", "property": "band gap and magnetic moments under pressure", "method": {"name": "r²SCAN+U (U = 1.7 eV on Mn), from cells of slightly less and more volume with the shape and atoms relaxed, at 0 K", "program": "dft", "known_error": "In our tests of r²SCAN on nine mostly stiff crystals without moments, the gap's dE/d ln V was on average 1.0 eV from the measured one and its dE/dP 7 meV per GPa, though a soft crystal's error per GPa can be many times that, and those tests say nothing of a magnet's slopes."}, "notes": ["The slopes leave out spin–orbit coupling, which can change them.", "The remaining notes are on the crystal's structure and ground state.", "In our tests on oxides of divalent Mn or Ni, the gap in r²SCAN with a U was mostly too narrow, by up to 1.8 eV.", "r²SCAN+U can choose the wrong magnetic order, or give one to a crystal that really has none."], "caution": "The crystal's structure or ground state is in some doubt; see the notes after the results.", "values": {"gap_slope_with_pressure_meV_per_GPa": -41.7, "gap_slope_with_log_volume_eV": 4.96, "least_direct_gap_slope_with_log_volume_eV": 4.96, "log_moment_slope_with_log_volume": 0.09, "hydrostatic_bulk_modulus_GPa": 119}, "structure": {"cell": {"a": 5.121, "c": 9.242}, "sites": [["Mn", "2b", 0, 0, 0], ["Pd", "2c", "1/3", "2/3", 0.25], ["Te", "2d", "2/3", "1/3", 0.25], ["O", "12i", 0.0089, 0.3587, 0.6347]], "relaxed_in": "r²SCAN+U (U = 1.7 eV on Mn)", "starting_structure": "a calculated one from the Alexandria database"}, "ground_state": {"method": "r²SCAN+U", "program": "dft", "energy_above_hull_meV_per_atom": 0, "band_gap_eV": 1.54, "band_gap_with_spin_orbit_eV": 1.54, "magnetic_order": "antiferromagnetic"}, "notes_on_the_results": {"notes": ["With 2% less and more volume (steps of 0.02 in ln V), and the shape and atoms relaxed, in the same magnetic order, the pressure changes by +2.50 and −2.26 GPa, which is a bulk modulus of 119 GPa. Each 1% of volume changes a by 0.16% and c by 0.68%.", "The r²SCAN+U gap changes by −100 meV when squeezed and by +98 meV when stretched, so dE/d ln V is 4.96 eV and dE/dP is −41.7 meV per GPa.", "The least direct gap changes by −100 meV when squeezed and by +98 meV when stretched, so its dE/d ln V is 4.96 eV and its dE/dP is −41.7 meV per GPa.", "The integral of the spin density's size, which is 0.55 μB per atom, changes by −0.19% when squeezed and by +0.17% when stretched, so d ln m/d ln V is 0.09.", "The remaining notes are on the crystal's structure and ground state.", "A non-collinear magnetic order, of which none was calculated, is likely to be lower."]}, "run_times": {"this_property": ["r²SCAN+U relaxation in a fixed cell, 7 runs (72 atoms, 60 k-points, spin-polarised): from 2.0 min (1 step) to 7.0 min (5 steps) on 16 vCPUs (AMD EPYC), summing to 31 min.", "r²SCAN+U single point with band energies, 3 runs (72 atoms, 60 k-points, spin-polarised): from 2.7 min (bands at 44 k-points) to 3.3 min (bands at 45 k-points) on 16 vCPUs (AMD EPYC), summing to 8.9 min.", "Together these used 11 vCPU-hours."]}}